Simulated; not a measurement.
{"formula": "Ce3AlC", "space_group": "Pm-3m", "property": "magnetic moments under pressure", "method": {"name": "r²SCAN, from cells of slightly less and more volume with the shape and atoms relaxed, at 0 K", "program": "dft", "known_error": "In our tests of r²SCAN on three strongly magnetic metals, the net moment's fall with pressure was within 12% of the measured one in two of them, but three times too small in YFe₂, and in 29 crystals whose d ln m/d ln V was 1 or more, another meta-GGA found no magnetic order in half, and typically differed by a factor of two in the rest."}, "notes": ["The remaining notes are on the crystal's structure and ground state.", "r²SCAN leaves the 4f electron of trivalent Ce at the Fermi level, which can make an insulator a metal. A partly filled 4f shell has several states in r²SCAN, and a calculation can end in one that is up to 0.1 eV per atom above the lowest.", "r²SCAN can give a metal moments that are too large, or that the real one lacks, and can choose the wrong order."], "values": {"log_moment_slope_with_log_volume": 1.68, "hydrostatic_bulk_modulus_GPa": 58.3}, "structure": {"cell": {"a": 4.986}, "sites": [["Ce", "3c", 0, 0.5, 0.5], ["Al", "1a", 0, 0, 0], ["C", "1b", 0.5, 0.5, 0.5]], "relaxed_in": "r²SCAN", "starting_structure": "a calculated one from the Materials Project"}, "ground_state": {"method": "r²SCAN", "program": "dft", "energy_above_hull_meV_per_atom": 0, "magnetic_order": "ferromagnetic"}, "notes_on_the_results": {"notes": ["With 2% less and more volume (steps of 0.02 in ln V), and the shape and atoms relaxed, in the same magnetic order, the pressure changes by +1.23 and −1.10 GPa, which is a bulk modulus of 58.3 GPa.", "The integral of the spin density's size, which is 0.59 μB per atom, changes by −3.48% when squeezed and by +3.23% when stretched, so d ln m/d ln V is 1.68. The net moment changes by −0.065 and +0.060 μB per formula unit."]}, "run_times": {"this_property": ["r²SCAN relaxation in a fixed cell, 3 runs (5 atoms, 686 k-points, spin-polarised, 1 step): 13 to 19 s each on 16 vCPUs (AMD EPYC), summing to 50 s."]}}